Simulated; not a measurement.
{"formula": "Sc2Ru2C3", "space_group": "C2/m", "property": "Mössbauer parameters", "of": {"nucleus": "99Ru"}, "method": {"name": "r²SCAN", "program": "dft", "known_error": "In our tests its isomer shifts missed 11 measured ones by 0.06 mm/s on average, of a range of 1.9."}, "notes": ["The parameters are for atoms at rest. Velocities are for the γ ray of 89.4 keV. The coupling is eQVzz, for the excited level's tabulated quadrupole moment Q of +231 mb (Stone, IAEA, INDC(NDS)-0833, 2021).", "The isomer shift is against Ru metal, from the density at the nucleus by a straight line that is fitted to the measured shifts of 11 sites. Four of those are complex ions, which we calculated in salts of our own choice. We haven't compared this nucleus's calculated couplings with measured ones.", "Where the asymmetry is near 1, the signs and Vzz's axis say little."], "values": {"sites": {"Ru": {"isomer_shift_mm_per_s": -0.07, "quadrupole_coupling_mm_per_s": -0.44, "Vzz_1e21_V_per_m2": -5.74, "asymmetry": 0.87, "Vzz_axis": "towards a neighbouring C"}}}, "structure": {"cell": {"a": 10.718, "b": 3.243, "c": 5.404, "beta": 110.71}, "sites": [["Sc", "4i", 0.3862, 0, 0.1593], ["Ru", "4i", 0.1561, 0, 0.3265], ["C", "2a", 0, 0, 0], ["C", "4i", 0.2441, 0, 0.7349]], "relaxed_in": "r²SCAN", "starting_structure": "a calculated one from the Alexandria database"}, "ground_state": {"method": "r²SCAN", "program": "dft", "energy_above_hull_meV_per_atom": 57, "magnetic_order": "none"}, "notes_on_the_results": {"notes": ["By Löwdin's projections, Ru's d orbitals hold 7.02 electrons, and dxy + dx²−y² − (dxz + dyz)/2 − dz² is +0.20, with z along the axis of Vzz. These counts move charge from anions to cations, so they compare only between sites with like neighbours, and to about 0.03 electron. A positive imbalance makes Vzz more positive, but uneven p orbitals, which aren't counted, often outweigh it."]}, "run_times": {"this_property": ["r²SCAN single point with electric field gradients, 2 runs (7 atoms): 13 s (2,304 k-points) and 23 s (4,800 k-points) on 16 vCPUs (AMD EPYC).", "r²SCAN single point (7 atoms, 1,024 k-points): 23 s on 4 vCPUs (AMD EPYC).", "Together these used 11 vCPU-minutes."]}}